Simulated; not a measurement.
{"formula": "Cs2LiCeCl6", "space_group": "Fm-3m", "property": "magnetic ground state among collinear orders", "method": {"name": "r²SCAN+U (U = 1 eV on Ce)", "program": "dft", "known_error": "On oxides and halides of Ce and uranium we have tested it on only two measured magnets, which are too few to give its error."}, "notes": ["The moments are spins alone, and a site's is that within a sphere whose radius is about 0.4 of its atom's shortest bond.", "The electrons with a U may settle in several states, and this is the lowest that a search found in this cell. The moment on Ce is the spin alone, without the orbital moment, which opposes the spin and is usually larger.", "In our tests on UO₂, CeO₂ and CeF₃, the gap in r²SCAN+U was about 1 to 3 eV too narrow (against the measured gaps in Chen and Kaltsoyannis, J. Phys. Chem. C 126, 11426, 2022; Lukens et al., Chemical Science, 2023; and Itoh et al., Journal of Luminescence, 2009)."], "caution": "Some of these results are doubtful; see the notes after them.", "values": {"magnetic_order": "ferromagnetic", "kind_of_order_is_decided_in_this_method": false, "net_moment_μB_per_formula_unit": 1.0, "magnetisation_T": 0.038, "site_moments_μB": {"Ce": 0.99}, "list_of_orders": [{"order": "spins opposed in half of the Ce–Ce pairs at 7.56 Å", "energy_meV_per_magnetic_atom": -0.1}, {"order": "spins opposed in 2/3 of the Ce–Ce pairs at 7.56 Å", "energy_meV_per_magnetic_atom": -0.1}, {"order": "parallel spins", "energy_meV_per_magnetic_atom": 0}, {"order": "no moments", "energy_meV_per_magnetic_atom": 979}]}, "structure": {"cell": {"a": 10.689}, "sites": [["Cs", "8c", 0.25, 0.25, 0.25], ["Li", "4a", 0, 0, 0], ["Ce", "4b", 0.5, 0.5, 0.5], ["Cl", "24e", 0.2429, 0, 0]], "relaxed_in": "r²SCAN+U (U = 1 eV on Ce)", "starting_structure": "a calculated one from the Open Quantum Materials Database"}, "ground_state": {"method": "r²SCAN+U", "program": "dft", "energy_above_hull_meV_per_atom": 1}, "notes_on_the_results": {"notes": ["By their coarse meshes of k-points, the list's energies can be several meV off.", "The magnetic order is undecided, since the lowest states are too close to rank with confidence. One of them has opposed spins and no net moment, and the values are for another. The spins lie 7.6 Å or more apart and hardly couple, so they would be paramagnetic at all but the lowest temperatures.", "This is the lowest state found from four collinear starts. The list's distances and energies, per Ce, are from rougher runs with fewer k-points, on the structure relaxed from parallel spins. With the full k-points, and relaxed only where that promised a gain, the best other state lies within 0.1 meV per Ce of it. In the list, the state at +979 is a metal."]}}